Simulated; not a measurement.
{"formula": "Cd5Te4S", "space_group": "R3m", "property": "electric field gradients and quadrupole couplings", "method": {"name": "r²SCAN+rVV10", "program": "dft", "known_error": "In our tests on 74 crystals, 83 quadrupole couplings of various elements lay typically 10% from the measured ones, and within 25% four times in five, though small ones can be far off."}, "notes": ["The gradients are for atoms at rest. Vzz is the tensor's principal value of largest size. A coupling is the size of eQVzz/h, for the isotope's tabulated quadrupole moment Q (Stone, IAEA, INDC(NDS)-0833, 2021). A site's number counts its element's sites in the structure's order.", "Spin–orbit coupling is left out, which can move the gradients at and beside Te. In our tests it moved some heavy elements' by next to nothing, and Bi's in Bi₂Se₃ by over half.", "The remaining notes are on the crystal's structure and ground state.", "Without spin–orbit coupling, a narrow gap in r²SCAN+rVV10 of a compound of Sb, Te, Hg or Tl can be too wide as well as too narrow.", "With spin–orbit coupling a gap in r²SCAN+rVV10 is usually too narrow, so it needn't be nearer the real one than the gap without."], "values": {"sites": {"Cd1": {"Vzz_1e21_V_per_m2": 0.41, "asymmetry": 0.0}, "Cd2": {"Vzz_1e21_V_per_m2": 0.138, "asymmetry": 0.0}, "Cd3": {"Vzz_1e21_V_per_m2": -2.79, "asymmetry": 0.0}, "Cd4": {"Vzz_1e21_V_per_m2": 0.35, "asymmetry": 0.0}, "Cd5": {"Vzz_1e21_V_per_m2": 0.11, "asymmetry": 0.0}, "Te1": {"Vzz_1e21_V_per_m2": 4.44, "asymmetry": 0.0}, "Te2": {"Vzz_1e21_V_per_m2": 4.47, "asymmetry": 0.0}, "Te3": {"Vzz_1e21_V_per_m2": 4.86, "asymmetry": 0.0}, "Te4": {"Vzz_1e21_V_per_m2": 4.08, "asymmetry": 0.0}, "S": {"Vzz_1e21_V_per_m2": -3.31, "asymmetry": 0.0, "Vzz_axis": "along c (towards a neighbouring Cd)", "isotope": "33S", "quadrupole_coupling_size_MHz": 5.56, "highest_NQR_line_MHz": 2.78}}}, "structure": {"cell": {"a": 4.513, "c": 55.361}, "sites": [["Cd", "3a", 0, 0, 0], ["Cd", "3a", 0, 0, 0.1949], ["Cd", "3a", 0, 0, 0.3898], ["Cd", "3a", 0, 0, 0.5974], ["Cd", "3a", 0, 0, 0.7923], ["Te", "3a", 0, 0, 0.1441], ["Te", "3a", 0, 0, 0.5466], ["Te", "3a", 0, 0, 0.7416], ["Te", "3a", 0, 0, 0.949], ["S", "3a", 0, 0, 0.3441]], "relaxed_in": "r²SCAN+rVV10", "starting_structure": "a calculated one from the Materials Project"}, "ground_state": {"method": "r²SCAN+rVV10", "program": "dft", "energy_above_hull_meV_per_atom": 31, "magnetic_order": "none"}, "notes_on_the_results": {"notes": ["By Löwdin's projections, S's p orbital along the axis of Vzz holds 1.76 electrons, and the two across it 1.72 each on average. These counts move charge from anions to cations, so they compare only between sites with like neighbours, and to about 0.03 electron. In our tests an imbalance of under 0.2 electron followed the gradient poorly."]}, "run_times": {"this_property": ["r²SCAN+rVV10 single point with electric field gradients (10 atoms, 128 k-points): 32 s on 4 vCPUs (AMD EPYC).", "r²SCAN+rVV10 single point (10 atoms, 128 k-points): 35 s on 4 vCPUs (AMD EPYC).", "Together these used 4.5 vCPU-minutes."]}}